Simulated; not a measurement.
{"formula": "Tl2SrNpF8", "space_group": "Pmmm", "property": "magnetic ground state among collinear orders", "method": {"name": "r²SCAN+U (U = 1 eV on Np)", "program": "dft", "known_error": "Our tests don't give its error for the magnetic order of a compound of Np or Pu, and it can choose the wrong order, or give one to a crystal that really has none."}, "notes": ["The moments are spins alone, and a site's is that within a sphere whose radius is about 0.4 of its atom's shortest bond.", "The values with spin–orbit coupling rest on a further run, with no atom moved and the spins started along c. All the others leave it out. A small change in an actinide's spin doesn't show that the coupling matters little.", "The moments on neptunium are the spins alone, without the orbital moment, which opposes the spin and is usually as large or larger. The real moments on neptunium, and their order, may be quite different, or they may vanish."], "caution": "Some of these results are doubtful; see the notes after them.", "structure": {"cell": {"a": 4.005, "b": 6.617, "c": 8.12}, "sites": [["Tl", "2q", 0, 0, 0.2379], ["Sr", "1f", 0.5, 0.5, 0], ["Np", "1h", 0.5, 0.5, 0.5], ["F", "2m", 0, 0.2789, 0], ["F", "2n", 0, 0.3149, 0.5], ["F", "4v", 0.5, 0.303, 0.2787]], "relaxed_in": "r²SCAN+U (U = 1 eV on Np)", "starting_structure": "a calculated one from the Alexandria database"}, "values": {"magnetic_order": "ferromagnetic", "kind_of_order_is_decided_in_this_method": false, "net_moment_μB_per_formula_unit": 3.0, "magnetisation_T": 0.16, "site_moments_μB": {"Np": 2.61}, "with_spin_orbit": {"sizes_of_spin_moments_μB": {"Np": 2.5}, "net_spin_moment_μB_per_formula_unit": 2.88}, "without_it_on_the_same_k_points": {"sizes_of_spin_moments_μB": {"Np": 2.61}, "net_spin_moment_μB_per_formula_unit": 3.0}, "list_of_orders": [{"order": "spins opposed in none of the Np–Np pairs at 4.00 Å, all at 6.62 Å and none at 8.12 Å", "energy_meV_per_magnetic_atom": 0.0}, {"order": "parallel spins", "energy_meV_per_magnetic_atom": 0}, {"order": "spins opposed in none of the Np–Np pairs at 4.00 Å, none at 6.62 Å and all at 8.12 Å", "energy_meV_per_magnetic_atom": 0.0}, {"order": "spins opposed in none of the Np–Np pairs at 4.00 Å, all at 6.62 Å and all at 8.12 Å", "energy_meV_per_magnetic_atom": 0.0}, {"order": "spins opposed in all of the Np–Np pairs at 4.00 Å, none at 6.62 Å and none at 8.12 Å", "energy_meV_per_magnetic_atom": 0.8}]}, "ground_state": {"method": "r²SCAN+U", "program": "dft", "energy_above_hull_meV_per_atom": 24}, "notes_on_the_results": {"notes": ["By their coarse meshes of k-points, the list's energies can be several meV off.", "The lowest orders that were compared lie within 1 meV per magnetic atom of each other, so in this method the crystal would order only below about 10 K, if at all, unless other pairs of spins couple more strongly.", "The magnetic order is undecided, since the lowest states are too close to rank with confidence. One of them has opposed spins and no net moment, and the values are for another.", "This is the lowest state found from nine collinear starts. The list's distances and energies, per Np, are from rougher runs with fewer k-points, on the structure relaxed from parallel spins. With the full k-points, and relaxed only where that promised a gain, the best other state lies within 0.1 meV per Np of it. The gap depends on the order: in r²SCAN+U and on the same k-points, another state, with opposed spins and no net moment, has a gap that is 0.11 eV wider. In the rougher runs, an opposed order at +0.8 meV per Np has a gap in r²SCAN+U that is 0.16 eV wider than parallel spins'. The list leaves out further states, from +0.8 up.", "The electrons with a U may settle in several states, and this is the lowest that a search found in this cell."]}}